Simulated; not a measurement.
{"formula": "Ga3O3(PO4)", "space_group": "R3m", "property": "point defect", "of": {"defect": "S on O's site", "site": ["O", "9b", 0.207, 0.793, 0.772]}, "method": {"name": "DD-RSH-CAM supercell at one k-point, with the atoms held where r²SCAN left them after a search in PBEsol, and corrected for its size", "program": "VASP 6.6.1, with our DFT code for the band gap and the permittivities, and pydefect 0.10.1 for the correction", "known_error": "This sort of defect wasn't checked systematically, but donors' levels deeper than 0.1 eV were 0.4 eV from measured ones on average, and anion vacancies' 0.2 eV."}, "notes": ["No charge more positive than +4 was calculated, though it may reach one, so a level may be missing. An electron that might trap itself beside it wasn't sought. Only the nearest neighbours are listed, so longer bonds may be left out.", "In our tests on nine oxides of Zn, Cd or main-group metals, DD-RSH-CAM's gap was always wider than the measured one, by 0.7 eV on average. So this gap may be too wide, and levels may lie nearer one edge or both than is given.", "The remaining notes are on the crystal's structure and ground state.", "The gap in r²SCAN is typically 20 to 30% too narrow, by our tests."], "caution": "Some of these results are doubtful; see the notes after them.", "structure": {"cell": {"a": 7.904, "c": 6.739}, "sites": [["Ga", "9b", 0.1299, 0.8701, 0], ["P", "3a", 0, 0, 0.5894], ["O", "3a", 0, 0, 0.8238], ["O", "9b", 0.207, 0.793, 0.772], ["O", "9b", 0.2265, 0.7735, 0.1965]], "relaxed_in": "r²SCAN", "starting_structure": "a measured one from the Crystallography Open Database"}, "values": {"host_band_gap_eV": 7.43, "stable_charges": [4, 2, 0], "further_charges_may_be_stable": true, "transition_levels": [{"charges": "+4/+2", "above_valence_band_eV": 2.55, "below_conduction_band_eV": 4.88}, {"charges": "+2/0", "above_valence_band_eV": 3.1, "below_conduction_band_eV": 4.33}]}, "ground_state": {"method": "r²SCAN", "program": "our DFT code", "energy_above_hull_meV_per_atom": 0, "magnetic_order": "none"}, "notes_on_the_results": {"notes": ["Charges from +4 to −2 were calculated, in a supercell of 88 atoms whose images lie 10.2 Å apart. There, at one mean-value k-point, away from Γ, VASP relaxed 25 defect structures with PBEsol, and then, with r²SCAN, the best at each charge that the defect held. A relaxation stops, often at its first step in the second functional, once it is predicted to gain under 4 meV more in the first or 8 meV in the second, and that gain is counted. One that runs out of steps may have up to 50 meV left. The size correction (after Kumagai and Oba) uses a static permittivity of 7.6 to 9.4 by axis. Of three sites it is on the one that is lowest at a charge of 0, by 0.66 and 2.16 eV in PBEsol. Its other charges were started only there, and on another site its levels may differ.", "VASP then ran DD-RSH-CAM on five of the defect's structures and on the perfect cell, with the atoms held. Those are the states that were stable in r²SCAN or might become so, and the hybrid hasn't tested any other charge. The valence-band top is the perfect cell's highest level, moved by r²SCAN's step from its k-point to the true top, and the gap of 7.4 eV is DD-RSH-CAM's by our DFT code. DD-RSH-CAM's share of exact exchange falls from 100% at short range to 31% at long range, which is the inverse of the crystal's electronic permittivity, and is half way between at 0.3 Å.", "As the Fermi level rises through the gap, the defect's charge goes from +4 to +2, then 0. (+4/+2) lies 2.55 eV above the valence-band top and 4.88 eV below the conduction-band bottom. It takes more than one electron at once (negative U), and there the charge +3 lies 0.68 eV higher. (+2/0) lies 3.10 eV above the valence-band top and 4.33 eV below the conduction-band bottom. It takes more than one electron at once, but there the charge +1 lies 0.07 eV higher, so near that a negative U isn't shown. No negative state was found to be stable in the gap.", "Counting from the valence-band top, the study from r²SCAN's energies, in HSE06's gap of 5.4 eV, has (+4/+2) at 1.13 eV; (+2/0) at 1.74 eV. That puts (+4/+2) 4.30 eV and (+2/0) 3.69 eV below HSE06's conduction-band bottom.", "At a charge of 0, it has 3 Ga at 2.16 to 2.23 Å, where O had 3 Ga at 1.86 to 1.89 Å, and lies 0.4 Å off the site. At a charge of +2, it has 1 O at 1.71 Å, where O had 3 Ga at 1.86 to 1.89 Å (of which 3 Ga are now 2.31 to 2.65 Å away), and lies 0.6 Å off the site, and one Ga atom has moved 0.8 Å away from the defect's site. At a charge of +4, it has 2 O at 1.67 to 1.72 Å, where O had 3 Ga at 1.86 to 1.89 Å (of which 3 Ga are now 2.67 to 3.58 Å away), and lies 1.7 Å off the site, and 2 Ga atoms have moved 0.9 to 1.1 Å away from the defect's site.", "At a charge of +4, DD-RSH-CAM leaves a force of 1.7 eV/Å, net of any in the perfect cell, on an atom, so that state might gain up to some tenths of an eV by relaxing."]}, "run_times": {"this_property": ["Our DFT code, r²SCAN DFPT permittivity and Born charges with their ground state (11 atoms, 100 k-points, further k-points of its own for the field's response): 10 s on 16 vCPUs (AMD EPYC).", "Our DFT code, RPA@r²SCAN dielectric matrix at one q-point with its ground state (11 atoms, 4 k-points, 1,091 empty bands, 150 eV screening cutoff): 22 s on 16 vCPUs (AMD EPYC).", "Our DFT code, DD-RSH-CAM single point (11 atoms, 54 k-points): 18 s on 16 vCPUs (AMD EPYC).", "Our DFT code, DD-RSH-CAM's screened stand-in single point with band energies (11 atoms, 54 k-points, bands at 3 k-points): 32 s on 16 vCPUs (AMD EPYC).", "Our DFT code, r²SCAN single point (11 atoms, 100 k-points): 9 s on 4 vCPUs (AMD EPYC).", "Our DFT code, HSE06 single point with band energies (11 atoms, 54 k-points, bands at 3 k-points): 27 s on 16 vCPUs (AMD EPYC).", "Our DFT code, r²SCAN single point with band energies (11 atoms, 160 k-points, bands at 4 k-points): 14 s on 4 vCPUs (AMD EPYC).", "Our DFT code, r²SCAN DFPT Γ-point phonons, permittivity and Born charges with their ground state (11 atoms, 100 k-points, further k-points of its own for the field's response): 19 s on 16 vCPUs (AMD EPYC).", "pydefect, finite-size charge corrections, 28 runs: 2 to 3 s each on 4 vCPUs, summing to 69 s.", "Its runs, timed or not, include those on the perfect crystal, and the semilocal search for the defect's structures."]}}